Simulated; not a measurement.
{"material": "amorphous SiO₂/largely crystalline HfO₂ with an oxide layer of 50% Ta and 50% Tl", "family": "dipole layers between amorphous silica and largely crystalline hafnia", "design": {"dopant": "Tl", "codopant": "Ta", "share": 50}, "added_cations_1e14_per_cm2": {"Ta": 3.63, "Tl": 3.63}, "method": "Learned potentials made this structure. NEP89 quenched the two films, and PET-MAD relaxed them, and then, with every mass set to 25 u, melted the middle of the stack at 5000 K, held it at 3200 K for 4.5 ps, cooled it to 1400 K in 9 ps and then to 100 K, and relaxed it. r²SCAN at 500 eV (PAW, Γ point, dipole correction) then relaxed it for up to 12 steps, towards 0.12 eV/Å. Atoms tagged 0 stayed where the potentials put them, and those tagged 2 moved as one body. The undoped stacks' and crystalline oxides' values were calculated beforehand in the DFT code, with the same PAW files. A threshold shift is the vacuum step of a blank, which is the same stack with a layer of HfO₂, less this stack's.", "check_against_measurements": "This method missed its check: for six elements, differences between mean shifts were 0.32 V off, where 0.25 was allowed and predicting no change gives 0.44. That supports a large change's direction, and not its size. The other quantities are unchecked. No measured shift was compared for Tl.", "limits": "There is no silicon channel, gate metal or fixed charge, and the layer was put at the interface by hand. The potentials have no explicit long-range electrostatics. PET-MAD's energies favour large dipoles more than r²SCAN's do, so it probably exaggerates differences between layers. The slab's free faces can set its gap. The melt's height is fixed by an assumed volume for each oxide, which the added thickness mostly repeats.", "note": "This is one small glass. Its step scatters from glass to glass by 0.6 to 1.2 V, depending on the layer, so only the mean of many is a prediction. A state's shares are as the DFT code divides it among the atoms, and another division would give other shares.", "zero_of_the_shifts": "The blank only adds HfO₂ to HfO₂, which should shift nothing, yet its vacuum step lies 0.26 ± 0.05 V from that of the stack with no layer, for an unknown cause. So the zero of these shifts is unsure by about that much, and those from the blank were mostly more negative than the measured ones.", "threshold_shift_of_all_cells_V": {"mean": -0.627, "standard_error": 0.073, "cells": 128, "mean_from_the_stack_with_no_layer": -0.362}, "r2SCAN": {"vacuum_step_hafnia_less_silica_eV": -2.529, "slab_gap_eV": 3.508, "highest_filled_state_shares": {"O": 0.91, "Si": 0.04, "Hf": 0.0, "Ta": 0.0, "Tl": 0.04}, "lowest_empty_state_shares": {"O": 0.37, "Si": 0.0, "Hf": 0.11, "Ta": 0.31, "Tl": 0.21}, "threshold_shift_V": 0.884, "largest_force_left_eV_per_angstrom": 0.111, "dopants": {"Ta": {"effective_coordination_number": 4.65, "oxygen_bond_angstrom": 1.907, "share_of_its_oxygens_on_Si": 0.11, "share_of_its_oxygens_on_Hf": 0.74}, "Tl": {"effective_coordination_number": 4.06, "oxygen_bond_angstrom": 2.702, "share_of_its_oxygens_on_Si": 0.43, "share_of_its_oxygens_on_Hf": 0.43}}, "Si_O_Si_bridges": 47, "oxygens_on_one_Si": 3, "O_O_bonds": 0}, "structure_from_the_learned_potentials": {"cell_angstrom": [10.5, 10.5, 29.0], "elements": "O Si Si O O Si Si O O Si O O Si O O O O O Si O O O O O O O O O Si O O Si O O O Si Si O O O Si O O O Si O O Si O O Si Si Si O Si O O O O Si O O Si Si Si O Si Si O O O O O O Hf O Hf Hf O O O O Hf Hf O Hf O O O O O O Hf Hf O O Hf Hf O O Hf O O Hf Hf O O O O Hf Hf O O Hf O O Hf O O O O O Hf O O Hf O Hf O Hf O O O O Hf O O O Hf O O O O Hf O O O O Ta Tl O Ta Tl O Ta O Tl O O Ta O O Tl O", "tags": "01110100000101101000111101010101000000001111011110100011100101011101100111221122212122111222121122112212222111121121112212121211122222121122112111111111111111111111", "positions_angstrom": [[0.079, 10.281, 7.395], [7.608, 2.855, 11.342], [6.99, 5.6, 10.542], [1.126, 3.544, 9.537], [1.404, 2.57, 7.191], [6.583, 3.243, 8.804], [5.028, 10.358, 6.759], [2.867, 2.865, 5.081], [10.083, 4.404, 7.415], [9.795, 4.608, 5.803], [2.537, 8.238, 8.163], [7.738, 2.566, 9.743], [1.362, 2.436, 5.57], [9.08, 8.523, 11.618], [4.674, 0.366, 10.764], [9.0, 10.304, 5.236], [7.826, 6.9, 10.082], [5.268, 10.115, 8.338], [1.043, 3.939, 7.991], [8.203, 4.44, 5.452], [8.806, 9.106, 8.972], [5.628, 6.121, 11.279], [0.839, 2.657, 12.259], [0.936, 9.229, 9.84], [4.459, 1.349, 6.456], [10.182, 1.338, 14.262], [0.972, 0.906, 5.179], [4.615, 8.214, 9.976], [0.024, 10.211, 5.758], [1.966, 4.618, 11.496], [4.045, 9.175, 6.226], [4.818, 1.994, 10.808], [6.815, 3.069, 7.235], [0.403, 8.743, 5.236], [2.076, 5.134, 7.596], [9.358, 0.05, 8.447], [3.682, 5.298, 7.818], [0.218, 3.483, 5.043], [10.279, 6.094, 5.353], [7.656, 1.917, 5.116], [4.324, 6.727, 10.521], [1.884, 1.304, 10.357], [7.714, 4.487, 11.496], [3.509, 2.76, 11.36], [0.621, 7.326, 5.976], [3.93, 5.622, 9.387], [6.101, 2.373, 11.79], [5.326, 9.66, 9.891], [6.809, 9.405, 10.499], [2.228, 7.192, 5.766], [0.716, 0.226, 10.447], [4.264, 2.882, 5.927], [7.805, 0.562, 5.981], [8.265, 0.832, 7.526], [10.196, 1.582, 12.662], [5.205, 2.539, 9.318], [6.595, 4.83, 9.159], [6.435, 10.212, 5.977], [4.238, 3.925, 7.184], [1.641, 6.155, 11.247], [4.31, 6.599, 7.064], [1.08, 6.629, 9.806], [3.308, 7.849, 6.775], [1.862, 2.973, 10.934], [1.107, 7.93, 8.84], [9.921, 0.88, 9.674], [7.058, 3.302, 5.664], [8.131, 8.48, 10.317], [3.081, 6.895, 11.541], [5.545, 3.432, 5.048], [0.199, 7.421, 7.561], [0.193, 0.172, 12.003], [4.166, 2.104, 18.224], [4.764, 0.244, 20.165], [4.203, 3.803, 22.431], [0.321, 3.806, 23.906], [5.56, 8.872, 19.808], [10.097, 10.37, 15.558], [5.618, 5.558, 21.949], [3.088, 5.553, 22.143], [2.763, 0.302, 23.954], [1.198, 5.152, 17.625], [6.866, 2.052, 23.532], [2.369, 7.075, 17.673], [8.34, 5.554, 22.144], [6.867, 9.052, 23.532], [1.606, 2.165, 17.948], [4.1, 0.137, 16.251], [7.946, 6.672, 13.233], [8.012, 7.302, 23.956], [5.572, 3.806, 23.904], [5.616, 2.056, 21.946], [2.807, 3.779, 17.826], [1.618, 9.051, 23.533], [9.703, 0.392, 20.316], [1.69, 3.855, 19.885], [1.617, 5.552, 23.534], [4.204, 7.304, 22.433], [7.459, 9.453, 19.292], [1.627, 7.085, 19.658], [1.617, 2.052, 23.532], [0.321, 0.306, 23.905], [8.73, 2.102, 12.205], [9.454, 3.803, 22.432], [9.453, 7.305, 22.432], [0.321, 7.308, 23.908], [0.366, 2.057, 21.948], [9.893, 9.216, 18.422], [3.85, 5.582, 18.256], [8.464, 7.599, 18.758], [5.262, 5.575, 19.738], [3.09, 9.052, 22.144], [5.351, 8.572, 17.839], [0.472, 5.45, 19.854], [8.013, 0.302, 23.954], [3.277, 3.562, 15.972], [8.444, 3.693, 18.506], [6.533, 4.143, 18.945], [2.762, 7.3, 23.956], [3.089, 2.055, 22.143], [6.765, 6.989, 19.59], [8.339, 9.054, 22.144], [2.672, 0.465, 17.77], [2.763, 3.802, 23.957], [4.347, 7.354, 20.342], [9.453, 0.304, 22.431], [1.359, 0.058, 16.337], [5.438, 2.154, 19.745], [7.229, 1.683, 18.934], [4.202, 0.304, 22.431], [5.571, 0.307, 23.904], [0.368, 5.558, 21.949], [8.339, 2.054, 22.142], [5.57, 7.306, 23.907], [0.832, 9.016, 19.836], [0.368, 9.056, 21.948], [9.662, 2.018, 18.349], [1.744, 0.382, 19.773], [6.868, 5.552, 23.533], [5.618, 9.056, 21.949], [0.611, 7.406, 16.87], [9.732, 7.443, 20.35], [8.013, 3.802, 23.956], [0.624, 2.103, 19.808], [0.611, 6.701, 12.356], [8.526, 0.188, 16.743], [4.42, 3.804, 20.364], [3.391, 7.547, 15.964], [9.548, 7.456, 13.167], [2.554, 5.367, 14.164], [5.981, 8.536, 14.892], [9.896, 5.928, 16.484], [5.554, 2.505, 15.908], [9.792, 8.826, 14.433], [4.731, 8.853, 16.115], [8.917, 4.209, 16.666], [6.349, 6.027, 14.705], [8.42, 7.083, 16.8], [2.485, 9.003, 18.363], [8.642, 0.353, 18.619], [9.287, 5.636, 18.696], [9.602, 3.717, 20.281], [2.659, 1.666, 14.168], [10.125, 6.029, 14.683]]}, "structure_after_r2SCAN": {"cell_angstrom": [10.5, 10.5, 29.0], "elements": "O Si Si O O Si Si O O Si O O Si O O O O O Si O O O O O O O O O Si O O Si O O O Si Si O O O Si O O O Si O O Si O O Si Si Si O Si O O O O Si O O Si Si Si O Si Si O O O O O O Hf O Hf Hf O O O O Hf Hf O Hf O O O O O O Hf Hf O O Hf Hf O O Hf O O Hf Hf O O O O Hf Hf O O Hf O O Hf O O O O O Hf O O Hf O Hf O Hf O O O O Hf O O O Hf O O O O Hf O O O O Ta Tl O Ta Tl O Ta O Tl O O Ta O O Tl O", "tags": "01110100000101101000111101010101000000001111011110100011100101011101100111221122212122111222121122112212222111121121112212121211122222121122112111111111111111111111", "positions_angstrom": [[0.079, 10.281, 7.395], [7.572, 2.876, 11.343], [6.969, 5.615, 10.532], [1.114, 3.56, 9.542], [1.404, 2.57, 7.191], [6.566, 3.253, 8.797], [5.028, 10.358, 6.759], [2.867, 2.865, 5.081], [10.083, 4.404, 7.415], [9.795, 4.608, 5.803], [2.537, 8.238, 8.163], [7.713, 2.58, 9.749], [1.362, 2.436, 5.57], [9.071, 8.56, 11.6], [4.653, 0.385, 10.762], [9.0, 10.304, 5.236], [7.808, 6.914, 10.085], [5.268, 10.115, 8.338], [1.043, 3.939, 7.991], [8.203, 4.44, 5.452], [8.796, 9.107, 8.966], [5.609, 6.139, 11.279], [0.792, 2.679, 12.277], [0.931, 9.255, 9.834], [4.459, 1.349, 6.456], [10.127, 1.368, 14.276], [0.972, 0.906, 5.179], [4.58, 8.238, 10.001], [0.024, 10.211, 5.758], [1.904, 4.641, 11.528], [4.045, 9.175, 6.226], [4.788, 2.015, 10.795], [6.815, 3.069, 7.235], [0.403, 8.743, 5.236], [2.076, 5.134, 7.596], [9.358, 0.05, 8.447], [3.682, 5.298, 7.818], [0.218, 3.483, 5.043], [10.279, 6.094, 5.353], [7.656, 1.917, 5.116], [4.298, 6.742, 10.524], [1.85, 1.327, 10.392], [7.688, 4.507, 11.498], [3.48, 2.788, 11.352], [0.621, 7.326, 5.976], [3.908, 5.636, 9.393], [6.061, 2.402, 11.784], [5.307, 9.675, 9.89], [6.788, 9.415, 10.502], [2.228, 7.192, 5.766], [0.69, 0.24, 10.458], [4.264, 2.882, 5.927], [7.805, 0.562, 5.981], [8.265, 0.832, 7.526], [10.146, 1.6, 12.668], [5.185, 2.553, 9.308], [6.574, 4.841, 9.154], [6.435, 10.212, 5.977], [4.238, 3.925, 7.184], [1.609, 6.183, 11.269], [4.31, 6.599, 7.064], [1.061, 6.666, 9.832], [3.308, 7.849, 6.775], [1.825, 2.997, 10.944], [1.102, 7.947, 8.837], [9.899, 0.886, 9.681], [7.058, 3.302, 5.664], [8.109, 8.497, 10.304], [3.064, 6.897, 11.564], [5.545, 3.432, 5.048], [0.199, 7.421, 7.561], [0.156, 0.194, 12.015], [4.124, 2.251, 18.289], [4.735, 0.402, 20.258], [4.19, 3.955, 22.505], [0.308, 3.958, 23.98], [5.523, 9.032, 19.867], [10.02, 10.436, 15.601], [5.605, 5.71, 22.022], [3.076, 5.705, 22.217], [2.75, 0.454, 24.028], [1.153, 5.296, 17.706], [6.853, 2.204, 23.606], [2.304, 7.221, 17.726], [8.327, 5.705, 22.218], [6.854, 9.203, 23.606], [1.556, 2.326, 18.021], [4.019, 0.292, 16.281], [7.918, 6.746, 13.217], [7.999, 7.453, 24.029], [5.559, 3.958, 23.978], [5.602, 2.208, 22.02], [2.768, 3.921, 17.876], [1.605, 9.202, 23.607], [9.674, 0.516, 20.383], [1.644, 4.003, 19.969], [1.604, 5.704, 23.608], [4.191, 7.455, 22.507], [7.431, 9.598, 19.382], [1.578, 7.24, 19.718], [1.604, 2.204, 23.606], [0.308, 0.458, 23.979], [8.673, 2.11, 12.224], [9.441, 3.955, 22.506], [9.44, 7.456, 22.506], [0.308, 7.459, 23.982], [0.354, 2.208, 22.022], [9.855, 9.358, 18.475], [3.805, 5.726, 18.322], [8.424, 7.742, 18.821], [5.214, 5.727, 19.797], [3.077, 9.204, 22.218], [5.31, 8.79, 17.899], [0.439, 5.599, 19.918], [8.0, 0.453, 24.028], [3.215, 3.684, 16.029], [8.394, 3.834, 18.59], [6.479, 4.278, 19.022], [2.749, 7.452, 24.03], [3.076, 2.206, 22.216], [6.711, 7.14, 19.627], [8.326, 9.205, 22.218], [2.596, 0.614, 17.798], [2.75, 3.954, 24.031], [4.316, 7.509, 20.415], [9.44, 0.456, 22.504], [1.262, 0.205, 16.394], [5.395, 2.312, 19.804], [7.191, 1.829, 19.011], [4.189, 0.455, 22.505], [5.558, 0.459, 23.978], [0.355, 5.709, 22.023], [8.326, 2.206, 22.216], [5.558, 7.458, 23.981], [0.781, 9.177, 19.895], [0.354, 9.208, 22.022], [9.62, 2.163, 18.432], [1.702, 0.535, 19.825], [6.855, 5.704, 23.607], [5.605, 9.208, 22.023], [0.552, 7.536, 16.911], [9.688, 7.596, 20.421], [8.0, 3.954, 24.03], [0.592, 2.253, 19.877], [0.591, 6.746, 12.396], [8.468, 0.315, 16.804], [4.382, 3.958, 20.442], [3.351, 7.687, 16.046], [9.518, 7.533, 13.17], [2.418, 5.456, 14.208], [5.896, 8.713, 14.918], [9.827, 6.052, 16.539], [5.479, 2.638, 15.923], [9.754, 8.907, 14.439], [4.67, 9.014, 16.167], [8.875, 4.331, 16.756], [6.126, 6.207, 14.482], [8.369, 7.217, 16.873], [2.404, 9.156, 18.405], [8.597, 0.497, 18.677], [9.245, 5.778, 18.772], [9.564, 3.871, 20.36], [2.618, 1.691, 14.112], [10.042, 6.133, 14.738]]}, "run_times": ["melt and quench of 2 cells with the learned potential PET-MAD, 64 runs (164 atoms): 2,117 to 5,622 s each on 4 vCPUs (AMD EPYC, Intel Xeon).", "r²SCAN relaxation, 128 runs (164 atoms): 115 to 777 s each on 16 vCPUs (AMD EPYC, Intel Xeon).", "HSE06 single point, 4 runs (164 atoms): 643 to 810 s each on 16 vCPUs (AMD EPYC)."]}